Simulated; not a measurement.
{"formula": "AgNO3", "space_group": "R3m", "property": "effective masses", "method": {"name": "r²SCAN without spin–orbit coupling or phonons, as the bare bands' conductivity masses, averaged over each edge's carriers at 300 K", "program": "The DFT code and BoltzTraP2 26.3.1", "known_error": "In our tests against HSE06 with spin–orbit coupling, r²SCAN's mean masses were 8% off for the electrons of 12 semiconductors and 13% off for the holes of nine, which were mostly too light."}, "notes": ["A carrier's mass is the harmonic mean over directions.", "The distance to the next band is the least at one k-point, among the states within 0.1 eV of the edge.", "Coordinates of k are in the reciprocal axes of the conventional cell.", "The remaining notes are on the crystal's structure and ground state.", "A real form can lie above another if it is made at high pressure or temperature. DFT can also misrank two forms, as r²SCAN puts rutile above anatase, and hcp Co above bcc.", "r²SCAN puts Cu's and Ag's filled d levels too high, so such a compound's gap is typically 0.8 to 1.5 eV too narrow, and can close."], "values": {"electron_mass_mₑ": 0.96, "electron_masses_by_direction_mₑ": {"in the ab plane": 0.7, "along c": 3.7}, "electron_density_of_states_mass_mₑ": 1.2, "effective_density_of_conduction_states_at_300_K_per_cm3": 3.2e+19, "conduction_bottom_at": "zone-boundary point k = (0, 0, 1.5)", "distance_to_the_next_conduction_band_eV": 3.2, "hole_mass_mₑ": 2.5, "hole_masses_by_direction_mₑ": {"in the ab plane": 1.8, "along c": 12}, "hole_density_of_states_mass_mₑ": 6.6, "effective_density_of_valence_states_at_300_K_per_cm3": 4.3e+20, "valence_top_at": "zone-boundary point k = (0.5, 0, 0.5)", "distance_to_the_next_valence_band_eV": 0.52}, "structure": {"cell": {"a": 5.087, "c": 8.172}, "sites": [["Ag", "3a", 0, 0, 0], ["N", "3a", 0, 0, 0.4203], ["O", "9b", 0.1423, 0.8577, 0.4179]], "relaxed_in": "r²SCAN", "starting_structure": "a calculated one from the Materials Project"}, "ground_state": {"method": "r²SCAN", "program": "dft", "energy_above_hull_meV_per_atom": 24, "magnetic_order": "none"}, "notes_on_the_results": {"notes": ["The remaining notes are on the crystal's structure and ground state.", "The crystal lies 24 meV per atom above another structure of this formula, one from the Materials Project in space group Pbca."]}, "run_times": {"this_property": ["r²SCAN single point with band energies, 5 runs (5 atoms, 175 k-points): from 6 s (bands at 60 k-points) to 18 s (bands at 320 k-points) on 4 vCPUs (AMD EPYC), summing to 60 s.", "BoltzTraP2, band interpolation and Boltzmann transport (5 atoms, 2 bands, 402 irreducible k-points): 9 s on 4 vCPUs (AMD EPYC).", "Together these used 4.6 vCPU-minutes."]}}